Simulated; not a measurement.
{"title": "First ligand exchange, on hydroxylated α-Al₂O₃(0001), with 15.3 bridging OH per nm²: Co(iPr-amd)₂ binds at O–H and loses iPr-amd as HiPr-amd", "sort": "first ligand exchange", "process": "Steps of this sort occur in a precursor's half-cycle of atomic layer deposition. These molecules and this surface are one of many combinations that were calculated for comparison, and need not be a working process.", "equation": "O–H* + Co(iPr-amd)₂ → O–Co(iPr-amd)* + HiPr-amd", "notation": "A star marks what is bound to the surface. iPr-amd is N,N'-diisopropylacetamidinato.", "surface": "hydroxylated α-Al₂O₃(0001), with 15.3 bridging OH per nm²", "molecules": ["Co(iPr-amd)₂, bis(N,N'-diisopropylacetamidinato)cobalt", "HiPr-amd, N,N'-diisopropylacetamidine"], "series": [{"series": "on several surfaces: Co(iPr-amd)₂ binds at X–H and loses iPr-amd as HiPr-amd", "what_changes": "the surface", "here": "hydroxylated α-Al₂O₃(0001), with 15.3 bridging OH per nm²"}, {"series": "on hydroxylated α-Al₂O₃(0001), with 15.3 bridging OH per nm²: M(iPr-amd)₂ binds at O–H and loses iPr-amd as HiPr-amd", "what_changes": "the central atom M", "here": "Co"}, {"series": "on hydroxylated α-Al₂O₃(0001), with 15.3 bridging OH per nm²: CoL₂ binds at O–H and loses L as HL", "what_changes": "the ligand L", "here": "iPr-amd"}], "method": {"slab": "The slab was cut from the bulk crystal, with 4 Al–O₃–Al layers, of which the lowest is held. Each outer Al was replaced by three H. Its back is bare and relaxed. The cell has r²SCAN+rVV10's own lattice constants. For this record DFT relaxed all but the 35 held atoms of the slab's 154 (Al₄₉H₂₁O₈₄), in a periodic cell of 12.58 by 12.58 Å at 120° (1.37 nm²) that is 27.5 Å high.", "dft": "Plane-wave PAW DFT in our DFT code, with a cutoff of 540 eV (around which the plane waves fade out), the Γ point alone, Gaussian smearing of 0.01 eV and a dipole correction. Each gas is one molecule in a box, at the same cutoff. Structures were converged on r²SCAN+rVV10's own forces, to 0.03 eV/Å unless a doubt says otherwise, by our optimiser, in which a learned potential only chooses the next point. Each energy is then a single point with a search for lower electronic states, magnetic ones included. The values in HSE06-D3(BJ), rev-vdW-DF2, RPBE and ωB97M-V are such single points on r²SCAN+rVV10's structures, and not those methods' own minima or saddles. RPBE has no dispersion term, so can put a state that dispersion binds, as it does a large adsorbed molecule, far too high.", "search": "Paths were searched with the potential PET-MAD (PET-MAD-S 1.6, learned from r²SCAN without spin), with D3(BJ) added. From 28 choices of reacting atoms it relaxed 290 poses with the bonds half made, tried to climb from 38 of them to saddles, and drove the bonds from 20 other starts, and found 28 paths, repeats included. The choices were of these sorts: at an OH bonded to two Al, with that group's own hydrogen; at an OH bonded to two Al, with the proton of a neighbour, an OH bonded to two Al; at an OH bonded to two Al, with that group's own hydrogen, from a start that also touches an OH bonded to two Al. A second learned potential made 192 further searches for saddles and relaxed 200 poses of the adsorbed gas. The path that is given began as the second potential's proposal. 6 of the lowest paths were then tried in DFT. The record gives one that runs downhill from the gas if there is one, and otherwise the lowest, preferring those without side reactions. Each saddle has a negative curvature in DFT, and was followed down on both sides. A lower path, or another reaction altogether, may exist. Any barrier between the gas and the path's start wasn't searched for in DFT.", "zero_point_terms": "They are harmonic, from the vibrations of 14 atoms at and around the reacting bonds, with all the others held. Each is for r²SCAN+rVV10's own states, and needn't suit a method whose value is between others. None is given for a value whose free molecule isn't wholly among those atoms.", "warnings": "The optimiser's points go through the program's interface for dynamics, which can warn of a trajectory's energy whenever the search jumps to an unrelated structure. A real change of electronic state at a given structure shows against its single point, and is then listed as a doubt."}, "known_errors": ["This sort of step missed our check against measurements. Against 4 measured apparent activation energies, of silanes with silica's OH and of water with Al–CH₃, with zero-point terms added, r²SCAN+rVV10 was off by 0.27 eV on average (31% of their mean size), and too low in 2. On the same structures the error was 0.26 eV (30%) in HSE06-D3(BJ), 0.28 eV (33%) in rev-vdW-DF2, 0.48 eV (56%) in RPBE. Of 5 differences over 0.3 eV between those cases, r²SCAN+rVV10 had the right sign in 3, and was off by 0.45 eV (55%) on average. One reference was measured in supercritical CO₂, and one is our slope through two measured rates. No barrier of a metal precursor, or on a nitride, was checked. As a rough test of energies, one molecule's ligand exchanges in r²SCAN+rVV10 released this share of a whole cycle's measured heat, which includes the film's condensation: 72% for Al₂O₃.", "In 97 random steps of this kind, searched with one potential, a second search with twice the tries found a path more than 0.1 eV lower, or one with no barrier, in 16, where barriers averaged 0.9 eV. Three slower ones hadn't ended, and neither search can find a mechanism that wasn't among its routes.", "On our structures, mostly of non-metals, VASP's single points repeated 133 of r²SCAN+rVV10's barriers to 0.008 eV on average (1% of their mean size), and 159 reaction energies to 0.012 eV (1%). A finer k-mesh moved such values by under 0.01 eV on average (under 1%), and by 0.17 eV at most.", "Energies are electronic ones, extrapolated to no smearing, with no zero-point, thermal or entropy terms and no spin–orbit coupling. They hold for this slab and coverage, and the slab's size wasn't varied for this case."], "doubts": ["Some of these results are doubtful; see the notes after them."], "reacting_bonds": {"site_and_mechanism": "at an OH bonded to two Al, with that group's own hydrogen", "bonds_to_form": ["H135–N159", "Co155–O114"], "bonds_to_break": ["O114–H135"], "bonds_free_to_break_or_stay": ["Co155–N159", "Co155–N162"]}, "outcome": "One saddle was found on the path. The path's largest rise is from the path's start to the products apart.", "values": [{"quantity": "barrier", "definition": "The energy of the saddle less that of the path's start.", "eV": {"r²SCAN+rVV10": 0.44, "HSE06-D3(BJ)": 0.55, "rev-vdW-DF2": 0.62, "RPBE": 1.17, "ωB97M-V": 0.48}, "agreement": "The slab's 4 methods with dispersion span 0.18 eV, or 41% of r²SCAN+rVV10's value.", "zero_point_term_to_add_eV": {"r²SCAN+rVV10": -0.11}}, {"quantity": "saddle's energy from the gas", "definition": "The energy of the saddle less that of the reactants apart. It's negative where the saddle lies below the gas's level.", "eV": {"r²SCAN+rVV10": -0.81, "HSE06-D3(BJ)": -0.88, "rev-vdW-DF2": -0.33, "RPBE": 3.1, "ωB97M-V": -0.99}, "agreement": "The slab's 4 methods with dispersion agree on the sign, and span 0.66 eV, or 81% of r²SCAN+rVV10's value. RPBE, without dispersion, has the opposite sign to r²SCAN+rVV10."}, {"quantity": "reverse barrier", "definition": "The energy of the saddle less that of the path's end.", "eV": {"r²SCAN+rVV10": 0.34, "HSE06-D3(BJ)": 0.39, "rev-vdW-DF2": 0.33, "RPBE": 0.5, "ωB97M-V": 0.45}, "agreement": "The slab's 4 methods with dispersion span 0.12 eV, or 35% of r²SCAN+rVV10's value.", "zero_point_term_to_add_eV": {"r²SCAN+rVV10": -0.15}}, {"quantity": "largest rise", "definition": "Each method's own largest rise from one state to a later one, between the reactants and the products, among the states that it calculated. In r²SCAN+rVV10 it's from the path's start to the products apart.", "eV": {"r²SCAN+rVV10": 1.18, "HSE06-D3(BJ)": 1.19, "rev-vdW-DF2": 1.1, "RPBE": 3.1, "ωB97M-V": 1.28}, "agreement": "The slab's 4 methods with dispersion span 0.18 eV, or 15% of r²SCAN+rVV10's value."}, {"quantity": "adsorption energy", "definition": "The energy of the path's start less that of the reactants apart. It's negative where the gas binds. The value includes a change in the gas, in which Co155–N186 parted. Only places near the reacting sites were searched.", "eV": {"r²SCAN+rVV10": -1.25, "HSE06-D3(BJ)": -1.43, "rev-vdW-DF2": -0.94, "RPBE": 1.94, "ωB97M-V": -1.47}, "agreement": "The slab's 4 methods with dispersion agree on the sign, and span 0.53 eV, or 42% of r²SCAN+rVV10's value. RPBE, without dispersion, has the opposite sign to r²SCAN+rVV10."}, {"quantity": "reaction energy", "definition": "The energy of the products apart less that of the reactants apart. It's negative where the step releases energy. The surface after was relaxed from this path's end, and may not be in its lowest form.", "eV": {"r²SCAN+rVV10": -0.07, "HSE06-D3(BJ)": -0.24, "rev-vdW-DF2": 0.15, "RPBE": 0.88, "ωB97M-V": -0.19}, "agreement": "The slab's 4 methods with dispersion disagree on the sign, and span 0.39 eV. RPBE, without dispersion, has the opposite sign to r²SCAN+rVV10."}, {"quantity": "reaction energy to the lowest product found", "definition": "The same equation's energy, to the lowest product of a separate search over sites and conformers, which a learned potential proposed and DFT relaxed. No path to that product was calculated. This case's series take this value. Its route or site, before it relaxed: at an OH bonded to two Al, with that group's own hydrogen. In it O128 is bonded to Al109, Al100 and Co155; Co155 is bonded to O128, N186, O124 and O116.", "eV": {"r²SCAN+rVV10": -0.61, "HSE06-D3(BJ)": -0.82, "rev-vdW-DF2": -0.31, "RPBE": 0.76, "ωB97M-V": -0.73}, "agreement": "The slab's 4 methods with dispersion agree on the sign, and span 0.51 eV, or 84% of r²SCAN+rVV10's value. RPBE, without dispersion, has the opposite sign to r²SCAN+rVV10."}, {"quantity": "reaction energy before anything leaves", "definition": "The energy of the path's end less that of the reactants apart.", "eV": {"r²SCAN+rVV10": -1.15, "HSE06-D3(BJ)": -1.27, "rev-vdW-DF2": -0.66, "RPBE": 2.61, "ωB97M-V": -1.43}, "agreement": "The slab's 4 methods with dispersion agree on the sign, and span 0.77 eV, or 67% of r²SCAN+rVV10's value. RPBE, without dispersion, has the opposite sign to r²SCAN+rVV10."}, {"quantity": "desorption energy of what leaves", "definition": "The energy of the products apart less that of the path's end. It includes the surface's relaxation afterwards, and no barrier to it was searched for.", "eV": {"r²SCAN+rVV10": 1.08, "HSE06-D3(BJ)": 1.03, "rev-vdW-DF2": 0.81, "RPBE": -1.73, "ωB97M-V": 1.25}, "agreement": "The slab's 4 methods with dispersion agree on the sign, and span 0.44 eV, or 41% of r²SCAN+rVV10's value. RPBE, without dispersion, has the opposite sign to r²SCAN+rVV10."}], "rate_constants": {"about": "log₁₀ of rates in s⁻¹ over one saddle at one site, by harmonic transition-state theory. Each takes its method's energies, and r²SCAN+rVV10's quantum vibrations of the atoms that the zero-point terms cover, with those under 50 cm⁻¹ raised to that. The spread is that of the methods with dispersion. It isn't the whole error, since tunnelling, other paths, anharmonic motion and the other atoms' entropy are left out. None is given where a barrier is too low for the theory, or from a molecule that the method binds by under 3kT. They haven't been checked against measurements, and aren't rates of growth or etching.", "tables": [{"of": "From the path's start over the saddle. The molecule can desorb instead, so this doesn't rank gases by how readily they react. The products lie above this saddle, so the whole step can be far slower.", "rates": [{"celsius": 100, "log10_per_second": {"r²SCAN+rVV10": 8.3, "HSE06-D3(BJ)": 6.8, "rev-vdW-DF2": 5.9, "RPBE": null, "ωB97M-V": 7.7}, "spread_in_decades": 2.4}, {"celsius": 200, "log10_per_second": {"r²SCAN+rVV10": 9.2, "HSE06-D3(BJ)": 8.1, "rev-vdW-DF2": 7.4, "RPBE": null, "ωB97M-V": 8.8}, "spread_in_decades": 1.8}, {"celsius": 300, "log10_per_second": {"r²SCAN+rVV10": 9.9, "HSE06-D3(BJ)": 8.9, "rev-vdW-DF2": 8.3, "RPBE": null, "ωB97M-V": 9.5}, "spread_in_decades": 1.6}, {"celsius": 400, "log10_per_second": {"r²SCAN+rVV10": 10.3, "HSE06-D3(BJ)": 9.5, "rev-vdW-DF2": 9.0, "RPBE": null, "ωB97M-V": 10.0}, "spread_in_decades": 1.3}]}, {"of": "Backwards from the path's end over the saddle. The molecule can desorb instead, so this doesn't rank gases by how readily they react.", "rates": [{"celsius": 100, "log10_per_second": {"r²SCAN+rVV10": 10.4, "HSE06-D3(BJ)": 9.7, "rev-vdW-DF2": 10.4, "RPBE": null, "ωB97M-V": 8.8}, "spread_in_decades": 1.6}, {"celsius": 200, "log10_per_second": {"r²SCAN+rVV10": 11.0, "HSE06-D3(BJ)": 10.4, "rev-vdW-DF2": 11.0, "RPBE": null, "ωB97M-V": 9.8}, "spread_in_decades": 1.2}, {"celsius": 300, "log10_per_second": {"r²SCAN+rVV10": 11.4, "HSE06-D3(BJ)": 10.9, "rev-vdW-DF2": 11.4, "RPBE": null, "ωB97M-V": 10.4}, "spread_in_decades": 1.0}, {"celsius": 400, "log10_per_second": {"r²SCAN+rVV10": 11.6, "HSE06-D3(BJ)": 11.3, "rev-vdW-DF2": 11.7, "RPBE": null, "ωB97M-V": 10.8}, "spread_in_decades": 0.9}]}]}, "states": {"about": "All of these are r²SCAN+rVV10's, unless a key names another method. An atom's number is its place in the cell, and a bonded neighbour is any atom within about 1.3 times the sum of the covalent radii, which at a saddle can be a mere contact. Energies count from the surface before the step, with any arriving gas far away. An imaginary wavenumber is from DFT's curvature along a direction that the optimiser's model gave, so its size is a lower limit. Stiff vibrations are the harmonic ones above 1300 cm⁻¹, of the atoms around the reacting bonds alone. Atoms' moments are Hirshfeld's. A slab's gap and edges are those of the whole thin slab at its k-points, surface states and underside included, so they aren't the material's own. Where a molecule has no bound empty level, its LUMO is a state of its box. The dipole is the whole cell's, and is positive where its positive end is on top.", "in_order": [{"state": "the surface before the step", "is": "a minimum", "lengths_Å": {"O114–H135": 0.96}, "stiff_vibrations_per_cm": [3836], "bonded_neighbours_Å": {"O114": "H135 0.96, Al110 1.83, Al100 1.94", "H135": "O114 0.96"}, "bader_charges_e": {"O114": -1.43, "H135": 0.57}, "gap_eV": {"r²SCAN+rVV10": 5.0, "HSE06-D3(BJ)": 5.69}, "band_edges_from_the_vacuum_eV": {"r²SCAN+rVV10": {"highest_filled": -5.57, "lowest_empty": -0.57}, "HSE06-D3(BJ)": {"highest_filled": -6.32, "lowest_empty": -0.63}}, "dipole_e_Å": 0.84}, {"state": "the arriving gas", "is": "a molecule of CoC₁₆H₃₄N₄", "lengths_Å": {"Co155–N159": 2.0, "Co155–N162": 2.0}, "stiff_vibrations_per_cm": [1323, 1334, 1490, 1495, 2941, 2959], "bonded_neighbours_Å": {"Co155": "N189 2.00, N162 2.00, N159 2.00, N186 2.00", "N159": "C160 1.33, C157 1.45, Co155 2.00", "N162": "C160 1.33, C163 1.45, Co155 2.00"}, "bader_charges_e": {"Co155": 1.18, "N159": -1.3, "N162": -1.31}, "moments_muB": {"molecule": 3.0, "Co155": 2.57}, "homo_lumo_gap_eV": {"r²SCAN+rVV10": 2.3, "HSE06-D3(BJ)": 4.31}}, {"state": "the path's start", "is": "a minimum", "energy_eV": -1.25, "lengths_Å": {"H135–N159": 2.52, "Co155–O114": 3.22, "O114–H135": 0.96, "Co155–N159": 2.22, "Co155–N162": 1.97}, "stiff_vibrations_per_cm": [1331, 1380, 1418, 1520, 2962, 2989, 3788], "bonded_neighbours_Å": {"O114": "H135 0.96, Al110 1.82, Al100 1.96", "H135": "O114 0.96", "Co155": "N189 1.94, N162 1.97, N159 2.22, O129 2.07", "N159": "C160 1.32, C157 1.46, Co155 2.22", "N162": "C160 1.35, C163 1.46, Co155 1.97"}, "bader_charges_e": {"O114": -1.44, "H135": 0.57, "Co155": 1.22, "N159": -1.29, "N162": -1.27, "sum over the atoms from the gas": -0.01}, "moments_muB": {"cell": 3.0, "Co155": 2.58}, "gap_eV": {"r²SCAN+rVV10": 2.11, "HSE06-D3(BJ)": 4.17}, "dipole_e_Å": 0.8, "other_bonds_since_the_reactants": "O129–Co155 formed, and Co155–N186 parted"}, {"state": "the saddle", "is": "a saddle", "energy_eV": -0.81, "lengths_Å": {"H135–N159": 1.34, "Co155–O114": 2.18, "O114–H135": 1.21, "Co155–N159": 2.87, "Co155–N162": 2.01}, "angles_deg": {"O114–H135–N159": 172, "Co155–N159–H135": 50, "H135–O114–Co155": 78, "N159–Co155–O114": 59, "N162–Co155–O114": 99}, "imaginary_wavenumber_per_cm": 991, "bonded_neighbours_Å": {"O114": "H135 1.21, Al110 1.83, Al100 2.02, Co155 2.18", "H135": "O114 1.21, N159 1.34", "Co155": "N189 1.99, N162 2.01, O129 2.14, O114 2.18", "N159": "C160 1.33, C157 1.47, H135 1.34", "N162": "C160 1.34, C163 1.47, Co155 2.01"}, "bader_charges_e": {"O114": -1.52, "H135": 0.57, "Co155": 1.29, "N159": -1.28, "N162": -1.26}, "moments_muB": {"cell": 3.0, "Co155": 2.61}, "gap_eV": {"r²SCAN+rVV10": 1.87, "HSE06-D3(BJ)": 3.99}, "dipole_e_Å": 0.65, "other_bonds_since_the_reactants": "O129–Co155 formed, and Co155–N186 parted"}, {"state": "the path's end", "is": "a minimum", "energy_eV": -1.15, "lengths_Å": {"H135–N159": 1.03, "Co155–O114": 2.0, "O114–H135": 1.95, "Co155–N159": 2.94, "Co155–N162": 2.07}, "bonded_neighbours_Å": {"O114": "Al110 1.80, Al100 1.92, Co155 2.00", "H135": "N159 1.03", "Co155": "N189 1.99, N162 2.07, O114 2.00, O129 2.14", "N159": "H135 1.03, C160 1.35, C157 1.46", "N162": "C160 1.31, C163 1.47, Co155 2.07"}, "bader_charges_e": {"O114": -1.57, "H135": 0.48, "Co155": 1.3, "N159": -1.27, "N162": -1.26}, "moments_muB": {"cell": 3.0, "Co155": 2.63}, "gap_eV": {"r²SCAN+rVV10": 1.89, "HSE06-D3(BJ)": 3.8}, "dipole_e_Å": 0.93, "other_bonds_since_the_reactants": "O129–Co155 formed, and Co155–N186 parted"}, {"state": "the surface after the step", "is": "a minimum", "lengths_Å": {"Co155–O114": 1.91}, "bonded_neighbours_Å": {"O114": "Al110 1.78, Al100 1.87, Co155 1.91", "Co155": "O114 1.91, O122 2.21, O129 2.21, N189 1.99, N186 2.08"}, "bader_charges_e": {"O114": -1.55, "Co155": 1.28}, "moments_muB": {"cell": 3.0, "Co155": 2.6}, "gap_eV": {"r²SCAN+rVV10": 1.86, "HSE06-D3(BJ)": 4.25}, "band_edges_from_the_vacuum_eV": {"r²SCAN+rVV10": {"highest_filled": -3.67, "lowest_empty": -1.81}, "HSE06-D3(BJ)": {"highest_filled": -4.93, "lowest_empty": -0.68}}, "dipole_e_Å": 0.88, "other_bonds_since_the_reactants": "O122–Co155 and O129–Co155 formed"}, {"state": "the leaving gas", "is": "a molecule of C₈H₁₈N₂", "lengths_Å": {"H135–N159": 1.01}, "stiff_vibrations_per_cm": [1349, 1366, 1512, 1670, 2943, 3055, 3607], "bonded_neighbours_Å": {"H135": "N159 1.01", "N159": "H135 1.01, C160 1.37, C157 1.46", "N162": "C160 1.28, C163 1.45"}, "bader_charges_e": {"H135": 0.38, "N159": -1.21, "N162": -1.26}, "homo_lumo_gap_eV": {"r²SCAN+rVV10": 4.92, "HSE06-D3(BJ)": 5.2}}]}, "structures": {"about": "Positions in Å of the reacting groups and the atoms that hold them, with the vacuum along +z. The slab is periodic in its plane, so two bonded atoms may be printed a cell apart. The minima and saddles are r²SCAN+rVV10's.", "the path's start": "Al100 1.80 5.18 11.39; Al110 2.69 7.78 11.71; O114 1.56 6.68 12.63; O129 2.33 9.31 12.73; H135 1.96 6.44 13.46; Co155 2.17 9.01 14.77; C156 2.56 5.33 17.08; C157 3.20 5.74 15.75; C158 4.54 5.03 15.54; N159 3.22 7.19 15.51; C160 4.03 8.03 16.14; C161 5.10 7.65 17.13; N162 3.85 9.31 15.77; C163 4.42 10.42 16.52; C164 3.60 10.68 17.79; C165 4.45 11.66 15.65; H166 3.13 5.70 17.93; H167 2.52 4.24 17.15; H168 1.55 5.72 17.17; H169 2.55 5.34 14.96; H170 4.35 3.97 15.34; H171 5.06 5.45 14.67; H172 5.19 5.10 16.41; H173 5.24 8.42 17.88; H174 4.87 6.72 17.63; H175 6.04 7.52 16.60; H176 5.46 10.18 16.80; H177 4.00 11.53 18.35; H178 2.57 10.91 17.49; H179 3.57 9.81 18.44; H180 3.42 11.90 15.36; H181 4.85 12.51 16.20; H182 5.05 11.52 14.75; C183 1.22 13.52 15.71; C184 0.12 12.50 15.97; C185 -0.25 12.56 17.46; N186 0.59 11.17 15.59; C187 -0.22 10.15 15.64; C188 -1.71 10.26 15.90; N189 0.31 8.93 15.32; C190 -0.10 7.72 16.07; C191 0.14 7.92 17.57; C192 -1.50 7.14 15.80; H193 0.85 14.53 15.91; H194 2.06 13.34 16.38; H195 1.56 13.48 14.68; H196 -0.77 12.78 15.38; H197 -1.06 11.89 17.73; H198 0.62 12.30 18.06; H199 -0.56 13.58 17.73; H200 -2.23 9.72 15.11; H201 -2.00 9.85 16.86; H202 -2.04 11.30 15.86; H203 0.60 6.96 15.73; H204 -0.07 7.01 18.13; H205 -0.50 8.71 17.98; H206 1.18 8.21 17.75; H207 -2.31 7.77 16.17; H208 -1.62 6.93 14.74; H209 -1.57 6.18 16.32", "the saddle": "Al100 1.79 5.20 11.44; Al110 2.68 7.74 11.75; O114 1.62 6.68 12.79; O129 2.24 9.28 12.67; H135 2.04 6.19 13.82; Co155 1.22 8.25 14.24; C156 1.55 3.82 16.38; C157 2.50 4.33 15.30; C158 3.92 3.78 15.49; N159 2.40 5.77 15.04; C160 2.95 6.69 15.81; C161 3.79 6.32 17.01; N162 2.78 7.97 15.48; C163 3.32 9.03 16.34; C164 2.43 9.28 17.55; C165 3.47 10.32 15.54; H166 1.76 4.23 17.37; H167 1.62 2.73 16.45; H168 0.51 4.08 16.14; H169 2.16 3.88 14.37; H170 3.94 2.73 15.17; H171 4.62 4.35 14.87; H172 4.26 3.79 16.52; H173 3.81 7.10 17.76; H174 3.43 5.41 17.48; H175 4.82 6.14 16.70; H176 4.33 8.74 16.68; H177 2.82 10.10 18.16; H178 1.43 9.55 17.19; H179 2.32 8.40 18.19; H180 2.49 10.62 15.18; H181 3.86 11.11 16.18; H182 4.13 10.20 14.69; C183 0.42 12.64 15.50; C184 -0.53 11.55 15.97; C185 -0.53 11.59 17.50; N186 -0.15 10.24 15.43; C187 -0.91 9.20 15.70; C188 -2.29 9.32 16.32; N189 -0.46 8.01 15.28; C190 -0.88 6.73 15.85; C191 -0.36 6.58 17.28; C192 -2.36 6.34 15.80; H193 0.16 13.59 15.95; H194 1.44 12.40 15.82; H195 0.43 12.77 14.42; H196 -1.54 11.82 15.62; H197 -1.10 10.77 17.96; H198 0.50 11.52 17.87; H199 -0.94 12.53 17.86; H200 -3.02 8.82 15.67; H201 -2.35 8.84 17.30; H202 -2.60 10.35 16.43; H203 -0.36 5.99 15.23; H204 -0.62 5.60 17.70; H205 -0.79 7.35 17.93; H206 0.73 6.69 17.30; H207 -2.93 6.73 16.64; H208 -2.83 6.71 14.88; H209 -2.46 5.25 15.80", "the path's end": "Al100 1.78 5.23 11.47; Al110 2.67 7.73 11.72; O114 1.59 6.69 12.70; O129 2.24 9.25 12.70; H135 2.33 5.81 14.27; Co155 1.36 8.00 14.19; C156 1.70 3.56 16.50; C157 2.66 4.09 15.44; C158 4.08 3.57 15.63; N159 2.58 5.53 15.23; C160 3.09 6.53 15.98; C161 3.87 6.17 17.21; N162 2.88 7.76 15.58; C163 3.40 8.87 16.40; C164 2.48 9.15 17.59; C165 3.53 10.13 15.55; H166 1.93 3.94 17.50; H167 1.77 2.47 16.54; H168 0.67 3.83 16.27; H169 2.32 3.70 14.48; H170 4.13 2.52 15.32; H171 4.77 4.15 15.01; H172 4.42 3.60 16.66; H173 3.87 6.97 17.94; H174 3.48 5.28 17.67; H175 4.91 5.97 16.93; H176 4.41 8.61 16.76; H177 2.86 10.00 18.16; H178 1.49 9.40 17.20; H179 2.39 8.30 18.26; H180 2.54 10.41 15.19; H181 3.92 10.94 16.16; H182 4.18 9.99 14.69; C183 0.45 12.47 15.54; C184 -0.49 11.37 16.00; C185 -0.49 11.38 17.54; N186 -0.06 10.08 15.45; C187 -0.79 9.00 15.70; C188 -2.19 9.07 16.30; N189 -0.30 7.83 15.29; C190 -0.66 6.54 15.88; C191 -0.22 6.46 17.35; C192 -2.09 6.03 15.71; H193 0.23 13.40 16.07; H194 1.48 12.20 15.78; H195 0.40 12.68 14.47; H196 -1.51 11.61 15.65; H197 -1.03 10.54 17.97; H198 0.54 11.35 17.90; H199 -0.95 12.31 17.90; H200 -2.89 8.59 15.61; H201 -2.26 8.56 17.25; H202 -2.52 10.10 16.44; H203 -0.04 5.82 15.33; H204 -0.42 5.47 17.77; H205 -0.75 7.20 17.96; H206 0.85 6.66 17.44; H207 -2.81 6.54 16.35; H208 -2.37 6.10 14.67; H209 -2.12 4.97 15.98"}, "notes_on_the_results": {"doubts": ["In the saddle the molecule comes within 2.0 Å of its periodic image, so the values are those of a crowded layer.", "This path's product lies 0.5 eV above the lowest that was found in r²SCAN+rVV10, so the rise to it is this path's alone, and the step's may be far lower."]}, "run_times": ["search for the step's paths with the learned potential PET-MAD and D3(BJ) (209 atoms): 14,829 s on 16 vCPUs (AMD EPYC).", "first guesses at the step's saddles with the learned potential PET-MAD and D3(BJ) (209 atoms): 1,360 s on 16 vCPUs (AMD EPYC).", "searches for saddles and their ends with a learned potential, and not DFT, 3 runs (209 atoms): 48 to 412 s each on one shared H100.", "turning groups about their bonds, with no energies: 8 s on 4 vCPUs (AMD EPYC).", "relaxations with a learned potential, and not DFT, 2 runs (181 to 209 atoms): 70 to 110 s each on one shared H100.", "checks of the proposed structures with the learned potential PET-MAD and D3(BJ), 2 runs (209 atoms): 252 to 1,163 s each on 8 vCPUs (AMD EPYC, Intel Xeon).", "r²SCAN+rVV10 relaxation in our DFT code, with the learned potential PET-MAD choosing the steps, 10 runs (154 to 209 atoms): 34 to 3,574 s each on 16 vCPUs (AMD EPYC, Intel Xeon).", "r²SCAN+rVV10 single point in our DFT code, with a search for lower electronic states, 13 runs (154 to 209 atoms): 51 to 840 s each on 16 vCPUs (AMD EPYC, AMD EPYC 9755, Intel Xeon, Intel Xeon 6975P-C, Intel Xeon Platinum 8259CL).", "r²SCAN+rVV10 relaxation of a molecule in our DFT code, with the learned potential PET-MAD choosing the steps, 2 runs (55 atoms): 371 to 1,177 s each on 16 vCPUs (AMD EPYC).", "r²SCAN+rVV10 single point of a molecule in our DFT code, with a search for lower electronic states (55 atoms): 146 s on 16 vCPUs (Intel Xeon).", "r²SCAN+rVV10 search for saddles and their ends in our DFT code, with the learned potential PET-MAD choosing the steps, 3 runs (209 atoms): 3,256 to 9,015 s each on 16 vCPUs (Intel Xeon).", "search for the lowest product with the learned potential PET-MAD and D3(BJ) (209 atoms): 1,259 s on 16 vCPUs (AMD EPYC).", "r²SCAN+rVV10 relaxation of a molecule in our DFT code, with the learned potential PET-MAD choosing the steps, 2 runs (28 atoms): 50 to 85 s each on 8 vCPUs (AMD EPYC, Intel Xeon).", "r²SCAN+rVV10 single point of a molecule in our DFT code, with a search for lower electronic states, 2 runs (28 atoms): 51 to 60 s each on 8 vCPUs (AMD EPYC, Intel Xeon).", "rev-vdW-DF2 single point in our DFT code, with a search for lower electronic states, 2 runs (154 to 181 atoms): 34 to 98 s each on 16 vCPUs (AMD EPYC).", "RPBE single point in our DFT code, with a search for lower electronic states, 2 runs (154 to 181 atoms): 23 to 178 s each on 16 vCPUs (AMD EPYC, Intel Xeon).", "HSE06-D3(BJ) single point in our DFT code, with a search for lower electronic states (181 atoms): 1,403 s on 16 vCPUs (Intel Xeon).", "ωB97M-V single point in our DFT code, with a search for lower electronic states (181 atoms): 2,312 s on 16 vCPUs (Intel Xeon).", "rev-vdW-DF2 single point of a molecule in our DFT code, with a search for lower electronic states (55 atoms): 114 s on 16 vCPUs (Intel Xeon).", "RPBE single point of a molecule in our DFT code, with a search for lower electronic states (55 atoms): 77 s on 16 vCPUs (Intel Xeon).", "HSE06-D3(BJ) single point of a molecule in our DFT code, with a search for lower electronic states, 2 runs (28 to 55 atoms): 11 to 21 s each on one H100.", "ωB97M-V single point of a molecule in our DFT code, with a search for lower electronic states, 2 runs (28 to 55 atoms): 16 to 46 s each on one H100.", "rev-vdW-DF2 single point of a molecule in our DFT code, with a search for lower electronic states (28 atoms): 110 s on 8 vCPUs (Intel Xeon).", "RPBE single point of a molecule in our DFT code, with a search for lower electronic states (28 atoms): 19 s on 8 vCPUs (AMD EPYC 9755).", "HSE06-D3(BJ) single point in our DFT code, with a search for lower electronic states (154 atoms): 17 s on one H200.", "ωB97M-V single point in our DFT code, with a search for lower electronic states (154 atoms): 31 s on one H200.", "rev-vdW-DF2 single points on 4 structures in our DFT code, with a search for lower electronic states (209 atoms): 907 s on 16 vCPUs (Intel Xeon).", "RPBE single points on 4 structures in our DFT code, with a search for lower electronic states (209 atoms): 269 s on 16 vCPUs (AMD EPYC).", "HSE06-D3(BJ) single points on 4 structures in our DFT code, with a search for lower electronic states (209 atoms): 3,137 s on 16 vCPUs (Intel Xeon).", "ωB97M-V single points on 4 structures in our DFT code, with a search for lower electronic states (209 atoms): 304 s on one H100.", "r²SCAN+rVV10 force constants by finite differences in our DFT code, 6 runs (55 to 209 atoms): 271 to 4,341 s each on 16 vCPUs (AMD EPYC, Intel Xeon).", "r²SCAN+rVV10 force constants by finite differences in our DFT code (28 atoms): 1,043 s on 8 vCPUs (Intel Xeon)."]}